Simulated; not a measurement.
{"formula": "LuSi", "space_group": "Cmcm", "property": "plasma frequency and Fermi velocity", "method": {"name": "r²SCAN", "program": "The DFT code and BoltzTraP2 26.3.1", "known_error": "In our tests on 28 metals, its plasma frequencies missed the measured ones by 13% in the median and were mostly too high, most of all in the magnets Fe and FeSn, at 1.7 and 2.6 times the measured."}, "notes": ["BoltzTraP2 interpolated the bands from 432 irreducible k-points. The sums over the Fermi surface are at 300 K, without spin–orbit coupling. The plasma frequency is Drude's, unscreened. All electrons are taken to have one mean free path λ, which isn't calculated. Correlations that make electrons heavier are left out."], "values": {"plasma_frequency_eV": 4.27, "rms_fermi_velocity_1e5_m_per_s": 5.76, "resistivity_times_mean_free_path_1e-16_ohm_m2": 16.0, "lowest_plasma_frequency_eV": 2.49, "highest_plasma_frequency_eV": 6.22, "resistivity_times_mean_free_path_along_best_axis_1e-16_ohm_m2": 7.47, "resistivity_times_mean_free_path_along_worst_axis_1e-16_ohm_m2": 45.9}, "structure": {"cell": {"a": 4.135, "b": 10.231, "c": 3.75}, "sites": [["Lu", "4c", 0, 0.1403, 0.25], ["Si", "4c", 0, 0.4213, 0.25]], "relaxed_in": "r²SCAN", "starting_structure": "a calculated one from the Materials Project"}, "ground_state": {"method": "r²SCAN", "program": "dft", "energy_above_hull_meV_per_atom": 0, "magnetic_order": "none"}, "notes_on_the_results": {"notes": ["The plasma frequency is 6.22 eV along c, 3.13 along b and 2.49 along a, with a root mean square of 4.27.", "The resistivity times λ is 7.47 × 10⁻¹⁶ Ω m² along c, 31.2 along b and 45.9 along a, with a harmonic mean of 16.0."]}, "run_times": {"this_property": ["r²SCAN single point with band energies, 3 runs (4 atoms, 576 k-points): from 12 s (bands at 170 k-points) to 16 s (bands at 432 k-points) on 4 vCPUs (AMD EPYC), summing to 42 s.", "BoltzTraP2, band interpolation and Boltzmann transport, 2 runs (4 atoms, 3 bands): 5 s (170 irreducible k-points) and 5 s (432 irreducible k-points) on 4 vCPUs (Intel Xeon).", "Together these used 3.5 vCPU-minutes."]}}